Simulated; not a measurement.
{"formula": "Ba12Cu5In", "space_group": "Immm", "property": "relaxed structure and formation energy", "method": {"name": "r²SCAN", "program": "dft", "known_error": "On alloys and other crystals with few anions or none in our tests, it missed measured formation enthalpies by 0.05 eV per atom and volumes by 1.5% on average. Its competing phases and elements may have used any of our builds. Put on one zero, their energies agreed within 0.13 meV per atom in nine of ten, but about one magnetic run in fifty ended in another state."}, "notes": ["The hull is built from a list of measured and predicted phases of these elements, in the same method. Most of those were relaxed by a learned potential and then loosely by DFT, which in a few left the potential's cell as it was.", "In our tests the cohesive energies of 22 transition metals missed by 0.4 eV per atom on average, and a compound carries its elements' errors in proportion.", "The states at the Fermi level are averaged over about 0.1 eV.", "A label such as Ba1 counts that element's sites, in the structure's order.", "The formation energy is relative to bcc Ba, fcc Cu and tetragonal In.", "Our list of phases has no other structure of this formula, so none was compared.", "r²SCAN can give a metal moments that are too large, or that the real one lacks, and can choose the wrong order."], "caution": "Some of these results are doubtful; see the notes after them.", "structure": {"cell": {"a": 10.882, "b": 11.584, "c": 11.756}, "sites": [["Ba", "8l", 0, 0.1753, 0.2317], ["Ba", "8m", 0.3164, 0, 0.3362], ["Ba", "8n", 0.2831, 0.1741, 0], ["Cu", "2a", 0, 0, 0], ["Cu", "4g", 0, 0.3352, 0], ["Cu", "4j", 0.5, 0, 0.1033], ["In", "2c", 0.5, 0.5, 0]], "relaxed_in": "r²SCAN", "before_relaxation": {"source": "a guess, made by putting other elements into a known structure and scaling its cell", "space_group": "Immm", "cell": {"a": 10.819, "b": 11.428, "c": 11.946}, "sites": [["Ba", "8l", 0, 0.1879, 0.2488], ["Ba", "8m", 0.3041, 0, 0.3342], ["Ba", "8n", 0.2713, 0.1742, 0], ["Cu", "2a", 0, 0, 0], ["Cu", "4g", 0, 0.3372, 0], ["Cu", "4j", 0.5, 0, 0.1177], ["In", "2c", 0.5, 0.5, 0]]}}, "values": {"formation_energy_eV_per_atom": -0.037, "energy_above_hull_meV_per_atom": 63, "cohesive_energy_eV_per_atom": 2.61, "band_gap_eV": 0.0, "states_at_fermi_level_per_eV_per_atom": 0.66, "unenhanced_sommerfeld_coefficient_mJ_per_K2_per_mol_of_atoms": 1.55, "density_g_per_cm3": 4.66, "volume_Å3_per_atom": 41.17, "magnetic_order": "ferromagnetic", "kind_of_order_is_decided_in_this_method": false, "net_moment_μB_per_formula_unit": 0.52, "dimensions_of_bonding": 3, "is_polar": false, "nearest_neighbours_Å": {"Cu–Cu": 2.43, "Ba–Cu": 3.29, "Ba–In": 3.75}, "neighbours": {"Ba1": "3 Cu (1 at 3.29, 1 at 3.40 and 1 at 4.23 Å), 1 In at 3.75 Å and 9 Ba at 4.06 to 4.33 Å", "Ba2": "3 Cu (2 at 3.37 and 1 at 3.39 Å), 10 Ba at 3.85 to 4.45 Å and 1 In at 3.94 Å", "Ba3": "4 Cu (2 at 3.33, 1 at 3.60 and 1 at 3.68 Å), 9 Ba at 4.03 to 4.45 Å and 1 In at 4.45 Å", "Cu1": "8 Ba (4 at 3.40 and 4 at 3.68 Å)", "Cu2": "8 Ba (2 at 3.29, 4 at 3.37 and 2 at 3.60 Å)", "Cu3": "1 Cu at 2.43 Å and 8 Ba (4 at 3.33, 2 at 3.39 and 2 at 4.23 Å)", "In": "12 Ba (4 at 3.75, 4 at 3.94 and 4 at 4.45 Å) [icosahedron]"}, "lowest_mixture_of_other_formulas": [{"formula": "BaCu", "space_group": "P6_3/mmc", "share_of_atoms": 0.556, "formation_energy_eV_per_atom": -0.039, "structure_is_from": "the Materials Project"}, {"formula": "Ba", "share_of_atoms": 0.247}, {"formula": "Ba28In11", "space_group": "Imm2", "share_of_atoms": 0.197, "formation_energy_eV_per_atom": -0.395, "structure_is_by_analogy": true}], "energy_above_that_mixture_meV_per_atom": 63}, "notes_on_the_results": {"notes": ["DFT reaches this structure both by itself and after a learned potential has taken the relaxation's first steps. No distortion of lower symmetry was looked for, except any that an order of spins or orbitals brings, so the crystal may be unstable against one.", "The magnetic order is undecided, since no order with opposed spins was tried."]}, "run_times": {"relaxation_and_ground_state": ["The learned potential PET-MAD, first guess at the structure, which DFT may not use (18 atoms): 16 s on 4 vCPUs (AMD EPYC).", "r²SCAN single point, 3 runs (18 atoms): from 25 s (45 k-points, light settings) to 75 s (16 k-points, spin-polarised) on 4 vCPUs, summing to 2.5 min.", "r²SCAN single point, 2 runs (18 atoms, 45 k-points, spin-polarised, light settings): 28 to 46 s each on 16 vCPUs (Intel Xeon).", "r²SCAN relaxation, 5 runs (18 atoms): from 20 s (72 k-points, 5 steps) to 85 s (72 k-points, spin-polarised, 6 steps) on 16 vCPUs (Intel Xeon), summing to 4.3 min.", "r²SCAN single point with band energies (18 atoms, 5×5×5 k-mesh, bands at 70 k-points, spin-polarised): 85 s on 16 vCPUs (AMD EPYC).", "Together these used 2.0 vCPU-hours."]}}